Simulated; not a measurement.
{"title": "Co-reactant's ligand exchange, on amorphous Ta₂O₅ with 4.7 OH per nm²: first HfCp(NMe₂)₃ binds at O–H and loses NMe₂ as HNMe₂; and in this step H₂O replaces the grafted group's NMe₂ with OH, releasing HNMe₂", "sort": "co-reactant's ligand exchange", "process": "Steps of this sort occur in a co-reactant's half-cycle of atomic layer deposition. These molecules and this surface are one of many combinations that were calculated for comparison, and need not be a working process.", "equation": "O–Hf(C₅H₅)(NMe₂)₂* + H₂O → O–Hf(C₅H₅)(NMe₂)(OH)* + HNMe₂", "notation": "A star marks what is bound to the surface. The atoms before a grafted atom count the surface's hydrogens that its ligands have taken, and it may be bonded to more. Cp is cyclopentadienyl and NMe₂ is dimethylamido.", "surface": "amorphous Ta₂O₅ with 4.7 OH per nm², carrying the product of O–H* + HfCp(NMe₂)₃ → O–Hf(C₅H₅)(NMe₂)₂* + HNMe₂. Its Hf atom is bonded to one O of the face's own", "molecules": ["HfCp(NMe₂)₃, (cyclopentadienyl)tris(dimethylamido)hafnium", "H₂O, water", "HNMe₂, dimethylamine"], "series": [{"series": "on several surfaces: first HfCp(NMe₂)₃ binds at X–H and loses NMe₂ as HNMe₂; and in this step H₂O replaces the grafted group's NMe₂ with OH, releasing HNMe₂", "what_changes": "the surface", "here": "amorphous Ta₂O₅ with 4.7 OH per nm²"}, {"series": "on amorphous Ta₂O₅ with 4.7 OH per nm²: first M(C₅H₅)(NMe₂)₃ binds at O–H and loses NMe₂ as HNMe₂; and in this step H₂O replaces the grafted group's NMe₂ with OH, releasing HNMe₂", "what_changes": "the central atom M", "here": "Hf"}, {"series": "on amorphous Ta₂O₅ with 4.7 OH per nm²: first a precursor of Hf binds at O–H and loses NMe₂ as HNMe₂; and in this step H₂O replaces the grafted group's NMe₂ with OH, releasing HNMe₂", "what_changes": "the rest of the precursor", "here": "HfCp(NMe₂)₃"}], "method": {"slab": "The slab was cut from a glass that the learned potential PET-MAD-S 1.6 quenched from the melt, and that r²SCAN+rVV10 relaxed to zero stress. Its lower part is held, and carries three split water molecules. That potential placed the water, and annealed the slab, and r²SCAN+rVV10 then chose among several forms. This is one patch of 1.3 nm² of one glass, whose sites differ from each other and from other patches'. For this record DFT relaxed all but the 49 held atoms of the slab's 130 (HfTa₂₄C₉H₂₈N₂O₆₆), in a periodic cell of 11.13 by 11.42 Å at 92° (1.27 nm²) that is 30 Å high.", "dft": "Plane-wave PAW DFT in our DFT code, with a cutoff of 540 eV (around which the plane waves fade out), the Γ point alone, Gaussian smearing of 0.01 eV and a dipole correction. Each gas is one molecule in a box, at the same cutoff. Structures were converged on r²SCAN+rVV10's own forces, to 0.03 eV/Å unless a doubt says otherwise, by our optimiser, in which a learned potential only chooses the next point. Each energy is then a single point with a search for lower electronic states, magnetic ones included. The values in HSE06-D3(BJ), rev-vdW-DF2, RPBE and ωB97M-V are such single points on r²SCAN+rVV10's structures, and not those methods' own minima or saddles. RPBE has no dispersion term, so can put a state that dispersion binds, as it does a large adsorbed molecule, far too high.", "search": "Paths were searched with the potential PET-MAD (PET-MAD-S 1.6, learned from r²SCAN without spin), with D3(BJ) added. From 5 choices of reacting atoms it relaxed 221 poses with the bonds half made, tried to climb from 33 of them to saddles, and drove the bonds from 20 other starts, and found 38 paths, repeats included. The choices were of these sorts: at the grafted Hf, with the molecule's hydrogen going straight to the NMe₂; at the grafted Hf, with the molecule's proton passed on by an OH bonded to one Ta. A second learned potential made 153 further searches for saddles and relaxed 200 poses of the adsorbed gas. 8 of the lowest paths were then tried in DFT. The record gives one that runs downhill from the gas if there is one, and otherwise the lowest, preferring those without side reactions. Each saddle has a negative curvature in DFT, and was followed down on both sides. A lower path, or another reaction altogether, may exist. Any barrier between the gas and the path's start wasn't searched for in DFT.", "zero_point_terms": "They are harmonic, from the vibrations of 18 atoms at and around the reacting bonds, with all the others held. Each is for r²SCAN+rVV10's own states, and needn't suit a method whose value is between others.", "warnings": "The optimiser's points go through the program's interface for dynamics, which can warn of a trajectory's energy whenever the search jumps to an unrelated structure. A real change of electronic state at a given structure shows against its single point, and is then listed as a doubt."}, "known_errors": ["This sort of step missed our check against measurements. Against 4 measured apparent activation energies, of silanes with silica's OH and of water with Al–CH₃, with zero-point terms added, r²SCAN+rVV10 was off by 0.27 eV on average (31% of their mean size), and too low in 2. On the same structures the error was 0.26 eV (30%) in HSE06-D3(BJ), 0.28 eV (33%) in rev-vdW-DF2, 0.48 eV (56%) in RPBE. Of 5 differences over 0.3 eV between those cases, r²SCAN+rVV10 had the right sign in 3, and was off by 0.45 eV (55%) on average. One reference was measured in supercritical CO₂, and one is our slope through two measured rates. No barrier of a metal precursor, or on a nitride, was checked. As a rough test of energies, one molecule's ligand exchanges in r²SCAN+rVV10 released this share of a whole cycle's measured heat, which includes the film's condensation: 72% for Al₂O₃.", "In 97 random steps of this kind, searched with one potential, a second search with twice the tries found a path more than 0.1 eV lower, or one with no barrier, in 16, where barriers averaged 0.9 eV. Three slower ones hadn't ended, and neither search can find a mechanism that wasn't among its routes.", "On our structures, mostly of non-metals, VASP's single points repeated 133 of r²SCAN+rVV10's barriers to 0.008 eV on average (1% of their mean size), and 159 reaction energies to 0.012 eV (1%). A finer k-mesh moved such values by under 0.01 eV on average (under 1%), and by 0.17 eV at most.", "Energies are electronic ones, extrapolated to no smearing, with no zero-point, thermal or entropy terms and no spin–orbit coupling. They hold for this slab and coverage, and the slab's size wasn't varied for this case."], "doubts": ["Some of these results are doubtful; see the notes after them."], "reacting_bonds": {"site_and_mechanism": "at the grafted Hf, with the molecule's proton passed on by an OH bonded to one Ta", "bonds_to_form": ["Hf102–O131", "H132–O94", "H95–N114"], "bonds_to_break": ["O131–H132", "O94–H95"], "bonds_free_to_break_or_stay": ["Hf102–N114"]}, "outcome": "One saddle was found on the path. The path's largest rise is from the path's end to the products apart.", "values": [{"quantity": "barrier"}, {"quantity": "saddle's energy from the gas"}, {"quantity": "reverse barrier, with further reactions"}, {"quantity": "largest rise, with further reactions", "definition": "Each method's own largest rise from one state to a later one, between the reactants and the products, among the states that it calculated. In r²SCAN+rVV10 it's from the path's end to the products apart. It isn't that of the equation as written, since other bonds have changed too (in the surface after the step, H101–O131 formed; in the path's end, H101–O131 formed).", "eV": {"r²SCAN+rVV10": 1.34, "HSE06-D3(BJ)": 1.24, "rev-vdW-DF2": 1.22, "RPBE": 0.55, "ωB97M-V": 1.4}, "agreement": "The slab's 4 methods with dispersion span 0.18 eV, or 13% of r²SCAN+rVV10's value.", "zero_point_term_to_add_eV": {"r²SCAN+rVV10": -0.14}}, {"quantity": "adsorption energy", "definition": "The energy of the adsorbed complex less that of the reactants apart. It's negative where the gas binds, before it reacts. Only places near the reacting sites were searched.", "eV": {"r²SCAN+rVV10": -0.82, "HSE06-D3(BJ)": -0.7, "rev-vdW-DF2": -0.68, "RPBE": -0.11, "ωB97M-V": -0.82}, "agreement": "The slab's 4 methods with dispersion agree on the sign, and span 0.14 eV, or 17% of r²SCAN+rVV10's value. RPBE, without dispersion, has the same sign as r²SCAN+rVV10.", "zero_point_term_to_add_eV": {"r²SCAN+rVV10": 0.12}}, {"quantity": "reaction energy, with further reactions", "definition": "The energy of the products apart less that of the reactants apart. It's negative where the step releases energy. The surface after was relaxed from this path's end, and may not be in its lowest form. It isn't that of the equation as written, since other bonds have changed too (in the surface after the step, H101–O131 formed).", "eV": {"r²SCAN+rVV10": 0.09, "HSE06-D3(BJ)": 0.17, "rev-vdW-DF2": 0.2, "RPBE": 0.23, "ωB97M-V": 0.06}, "agreement": "The slab's 4 methods with dispersion agree on the sign, and span 0.14 eV. RPBE, without dispersion, has the same sign as r²SCAN+rVV10.", "zero_point_term_to_add_eV": {"r²SCAN+rVV10": 0.07}}, {"quantity": "reaction energy to the lowest product found", "definition": "The same equation's energy, to the lowest product of a separate search over sites and conformers, which a learned potential proposed and DFT relaxed. No path to that product was calculated. This case's series take this value. Its route or site, before it relaxed: at the grafted Hf, with the molecule's proton passed on by an OH bonded to one Ta. In it O94 is bonded to H132 and Ta77; O131 is bonded to H133, Hf102 and Ta74; H132 is bonded to O94.", "eV": {"r²SCAN+rVV10": -1.15, "HSE06-D3(BJ)": -1.03, "rev-vdW-DF2": -0.95, "RPBE": -0.86, "ωB97M-V": -1.14}, "agreement": "The slab's 4 methods with dispersion agree on the sign, and span 0.20 eV, or 17% of r²SCAN+rVV10's value. RPBE, without dispersion, has the same sign as r²SCAN+rVV10."}, {"quantity": "reaction energy before anything leaves, with further reactions", "definition": "The energy of the path's end less that of the reactants apart. It isn't that of the equation as written, since other bonds have changed too (in the path's end, H101–O131 formed).", "eV": {"r²SCAN+rVV10": -1.25, "HSE06-D3(BJ)": -1.07, "rev-vdW-DF2": -1.02, "RPBE": -0.02, "ωB97M-V": -1.34}, "agreement": "The slab's 4 methods with dispersion agree on the sign, and span 0.32 eV, or 26% of r²SCAN+rVV10's value.", "zero_point_term_to_add_eV": {"r²SCAN+rVV10": 0.21}}, {"quantity": "desorption energy of what leaves, with further reactions", "definition": "The energy of the products apart less that of the path's end. It includes the surface's relaxation afterwards, and no barrier to it was searched for. It isn't that of the equation as written, since other bonds have changed too (in the surface after the step, H101–O131 formed; in the path's end, H101–O131 formed).", "eV": {"r²SCAN+rVV10": 1.34, "HSE06-D3(BJ)": 1.24, "rev-vdW-DF2": 1.22, "RPBE": 0.26, "ωB97M-V": 1.4}, "agreement": "The slab's 4 methods with dispersion agree on the sign, and span 0.18 eV, or 13% of r²SCAN+rVV10's value. RPBE, without dispersion, has the same sign as r²SCAN+rVV10.", "zero_point_term_to_add_eV": {"r²SCAN+rVV10": -0.14}}], "states": {"about": "All of these are r²SCAN+rVV10's, unless a key names another method. An atom's number is its place in the cell, and a bonded neighbour is any atom within about 1.3 times the sum of the covalent radii, which at a saddle can be a mere contact. Energies count from the surface before the step, with any arriving gas far away. An imaginary wavenumber is from DFT's curvature along a direction that the optimiser's model gave, so its size is a lower limit. Stiff vibrations are the harmonic ones above 1300 cm⁻¹, of the atoms around the reacting bonds alone. A slab's gap and edges are those of the whole thin slab at its k-points, surface states and underside included, so they aren't the material's own. Where a molecule has no bound empty level, its LUMO is a state of its box. The dipole is the whole cell's, and is positive where its positive end is on top.", "in_order": [{"state": "the surface before the step", "is": "a minimum", "lengths_Å": {"H95–N114": 1.72, "O94–H95": 1.01, "Hf102–N114": 2.09}, "bonded_neighbours_Å": {"O94": "H95 1.01, Ta77 1.89", "H95": "O94 1.01", "Hf102": "N123 2.01, N114 2.09, O79 2.02, C107 2.48, C106 2.48, C103 2.49, C105 2.51, C104 2.51, C124 2.79", "N114": "C113 1.46, C115 1.46, Hf102 2.09"}, "bader_charges_e": {"O94": -1.23, "H95": 0.61, "Hf102": 2.4, "N114": -1.26}, "gap_eV": {"r²SCAN+rVV10": 2.8, "HSE06-D3(BJ)": 3.71}, "band_edges_from_the_vacuum_eV": {"r²SCAN+rVV10": {"highest_filled": -5.37, "lowest_empty": -2.58}, "HSE06-D3(BJ)": {"highest_filled": -5.97, "lowest_empty": -2.26}}, "dipole_e_Å": 0.59}, {"state": "the arriving gas", "is": "a molecule of H₂O", "lengths_Å": {"O131–H132": 0.96}, "stiff_vibrations_per_cm": [1642, 3811, 3913], "bonded_neighbours_Å": {"O131": "H132 0.96, H133 0.96", "H132": "O131 0.96"}, "bader_charges_e": {"O131": -1.13, "H132": 0.57}, "homo_lumo_gap_eV": {"r²SCAN+rVV10": 7.22, "HSE06-D3(BJ)": 7.97}}, {"state": "the adsorbed complex", "is": "a minimum off the path, the lowest that was found with the gas whole, which may lie at another site", "energy_eV": -0.82, "lengths_Å": {"O131–H132": 0.97, "O131–Ta72": 2.3, "H132–Ta72": 2.82}, "bonded_neighbours_Å": {"Ta72": "O68 1.90, O66 1.90, O56 1.93, O82 1.94, O63 2.08, O131 2.30", "O131": "H132 0.97, H133 0.97, Ta72 2.30", "H132": "O131 0.97"}, "bader_charges_e": {"Ta72": 3.03, "O131": -1.2, "H132": 0.62, "sum over the atoms from the gas": 0.06}, "gap_eV": {"r²SCAN+rVV10": 2.73, "HSE06-D3(BJ)": 3.65}, "dipole_e_Å": 0.63, "other_bonds_since_the_reactants": "Ta72–O131 formed"}, {"state": "the path's start", "is": "a minimum", "energy_eV": -0.32, "lengths_Å": {"Hf102–O131": 2.44, "H132–O94": 1.67, "H95–N114": 1.77, "O131–H132": 1.0, "O94–H95": 1.0, "Hf102–N114": 2.11}}, {"state": "the saddle", "is": "a saddle", "energy_eV": -0.28, "lengths_Å": {"Hf102–O131": 2.41, "H132–O94": 1.62, "H95–N114": 1.4, "O131–H132": 1.01, "O94–H95": 1.14, "Hf102–N114": 2.18}, "angles_deg": {"H132–O131–Hf102": 103, "N114–Hf102–O131": 76, "O131–H132–O94": 149, "H95–O94–H132": 76, "O94–H95–N114": 173, "Hf102–N114–H95": 93}, "imaginary_wavenumber_per_cm": 484, "bonded_neighbours_Å": {"O94": "H95 1.14, Ta77 1.90", "H95": "O94 1.14", "Hf102": "O79 2.05, O131 2.41, N123 2.07, N114 2.18, C107 2.50, C105 2.51, C106 2.52, C104 2.53, C103 2.54", "N114": "C115 1.46, C113 1.47, Hf102 2.18", "O131": "H133 0.96, H132 1.01, Hf102 2.41", "H132": "O131 1.01"}, "bader_charges_e": {"O94": -1.22, "H95": 0.57, "Hf102": 2.45, "N114": -1.22, "O131": -1.23, "H132": 0.64}, "gap_eV": {"r²SCAN+rVV10": 2.52, "HSE06-D3(BJ)": 3.4}, "dipole_e_Å": 0.78}, {"state": "the path's end", "is": "a minimum", "energy_eV": -1.25, "lengths_Å": {"Hf102–O131": 2.32, "H132–O94": 0.96, "H95–N114": 1.03, "O131–H132": 3.27, "O94–H95": 1.94, "Hf102–N114": 2.36}, "bonded_neighbours_Å": {"O94": "H132 0.96, Ta77 1.98", "H95": "N114 1.03", "Hf102": "N123 2.08, N114 2.36, O79 2.09, O131 2.32, O71 2.39, C107 2.47, C106 2.49, C105 2.52, C103 2.55, C104 2.56", "N114": "H95 1.03, C113 1.48, C115 1.48, Hf102 2.36", "O131": "H133 0.96, H101 1.01, Hf102 2.32", "H132": "O94 0.96"}, "bader_charges_e": {"O94": -1.21, "H95": 0.44, "Hf102": 2.48, "N114": -1.13, "O131": -1.24, "H132": 0.58}, "gap_eV": {"r²SCAN+rVV10": 2.64, "HSE06-D3(BJ)": 3.51}, "dipole_e_Å": 0.89, "other_bonds_since_the_reactants": "O71–Hf102 and H101–O131 formed, and O84–H101 parted"}, {"state": "the surface after the step", "is": "a minimum", "lengths_Å": {"Hf102–O131": 2.22, "H132–O94": 0.96, "O131–H132": 2.9}, "stiff_vibrations_per_cm": [1652, 2686, 3842, 3878], "bonded_neighbours_Å": {"O94": "H132 0.96, Ta77 1.93", "Hf102": "N123 2.06, O79 2.09, O71 2.12, O131 2.22, C106 2.48, C107 2.48, C105 2.48, C104 2.49, C103 2.51", "O131": "H133 0.96, H101 1.02, Hf102 2.22", "H132": "O94 0.96"}, "bader_charges_e": {"O94": -1.2, "Hf102": 2.5, "O131": -1.25, "H132": 0.59}, "gap_eV": {"r²SCAN+rVV10": 2.92, "HSE06-D3(BJ)": 3.82}, "band_edges_from_the_vacuum_eV": {"r²SCAN+rVV10": {"highest_filled": -5.43, "lowest_empty": -2.51}, "HSE06-D3(BJ)": {"highest_filled": -6.0, "lowest_empty": -2.18}}, "dipole_e_Å": 0.7, "other_bonds_since_the_reactants": "O71–Hf102 and H101–O131 formed, and O84–H101 parted"}, {"state": "the leaving gas", "is": "a molecule of C₂H₇N", "lengths_Å": {"H95–N114": 1.01}, "bonded_neighbours_Å": {"H95": "N114 1.01", "N114": "H95 1.01, C115 1.45, C113 1.45"}, "bader_charges_e": {"H95": 0.34, "N114": -1.03}, "homo_lumo_gap_eV": {"r²SCAN+rVV10": 5.14, "HSE06-D3(BJ)": 5.58}}]}, "structures": {"about": "Positions in Å of the reacting groups and the atoms that hold them, with the vacuum along +z. The slab is periodic in its plane, so two bonded atoms may be printed a cell apart. The minima and saddles are r²SCAN+rVV10's.", "the path's start": "Ta77 6.54 0.30 16.04; O94 6.46 0.07 17.97; H95 7.28 0.22 18.54; H101 6.50 -2.30 16.56; Hf102 9.71 -1.04 17.80; C113 8.59 -0.69 20.63; N114 8.82 0.04 19.39; C115 8.87 1.46 19.69; H116 8.68 -1.77 20.49; H117 9.33 -0.41 21.40; H118 7.60 -0.47 21.05; H119 9.76 1.73 20.27; H120 8.84 2.06 18.78; H121 7.99 1.75 20.29; O131 7.61 -2.24 18.11; H132 6.95 -1.50 18.26; H133 7.59 -2.82 18.88", "the saddle": "Ta77 6.54 0.30 16.09; O94 6.51 0.03 17.97; H95 7.43 0.11 18.64; H101 6.53 -2.33 16.50; Hf102 9.68 -1.02 17.79; C113 8.46 -0.65 20.61; N114 8.63 0.08 19.35; C115 8.72 1.51 19.66; H116 8.51 -1.73 20.46; H117 9.26 -0.39 21.32; H118 7.50 -0.39 21.08; H119 9.65 1.75 20.20; H120 8.67 2.11 18.76; H121 7.88 1.80 20.30; O131 7.62 -2.24 18.09; H132 6.94 -1.51 18.20; H133 7.57 -2.84 18.83", "the path's end": "Ta77 6.44 0.22 15.98; O94 6.21 0.14 17.94; H95 7.68 -0.84 18.74; H101 6.98 -2.39 16.94; Hf102 9.75 -1.71 17.26; C113 8.67 -1.72 20.29; N114 8.63 -0.81 19.13; C115 8.74 0.59 19.61; H116 8.43 -2.73 19.97; H117 9.67 -1.72 20.71; H118 7.96 -1.40 21.06; H119 9.72 0.75 20.06; H120 8.59 1.27 18.78; H121 7.97 0.78 20.36; O131 7.71 -2.77 17.52; H132 5.50 -0.45 18.22; H133 7.61 -3.72 17.42"}, "notes_on_the_results": {"doubts": ["The prepared surface is metastable. In r²SCAN+rVV10 the step before also gave a product 0.76 eV lower, in which a further proton or ligand had moved.", "The path's start lies 0.50 eV above the adsorbed complex. No path up to it was converged, so a higher saddle may lie there. Or a much easier way may start from that complex.", "By the path's end, H101–O131 formed, and O84–H101 parted too. The equation doesn't show that, and the energies include it.", "Another proposed path, which might be lower, came to nothing in DFT. Its hardest step came after the ligand was freed.", "In the adsorbed complex, from which the barrier counts, the gas is bonded to Ta72 and not to the reacting site. It binds there by 0.82 eV in r²SCAN+rVV10, so much of that value may be its release, and not the reaction's own barrier.", "This path's product lies 1.2 eV above the lowest that was found in r²SCAN+rVV10, so the rise to it is this path's alone, and the step's may be far lower."]}, "run_times": ["search for the lowest product with the learned potential PET-MAD and D3(BJ), 2 runs (133 to 140 atoms): 662 to 669 s each on 16 vCPUs (Intel Xeon).", "first guesses at the step's saddles with the learned potential PET-MAD and D3(BJ), 2 runs (133 to 140 atoms): 329 to 834 s each on 16 vCPUs (AMD EPYC, Intel Xeon).", "relaxations with a learned potential, and not DFT, 3 runs (123 to 133 atoms): 31 to 53 s each on one shared H100.", "checks of the proposed structures with the learned potential PET-MAD and D3(BJ), 3 runs (133 to 140 atoms): 153 to 421 s each on 8 vCPUs (AMD EPYC, Intel Xeon).", "r²SCAN+rVV10 relaxation in our DFT code, with the learned potential PET-MAD choosing the steps, 18 runs (102 to 133 atoms): 64 to 529 s each on 16 vCPUs (AMD EPYC, Intel Xeon).", "r²SCAN+rVV10 single point in our DFT code, with a search for lower electronic states, 21 runs (102 to 133 atoms): 101 to 414 s each on 16 vCPUs (AMD EPYC, AMD EPYC 9755, Intel Xeon, Intel Xeon 6975P-C).", "r²SCAN+rVV10 relaxation of a molecule in our DFT code, with the learned potential PET-MAD choosing the steps (38 atoms): 103 s on 16 vCPUs (AMD EPYC).", "r²SCAN+rVV10 single point of a molecule in our DFT code, with a search for lower electronic states (38 atoms): 48 s on 16 vCPUs (AMD EPYC).", "relaxations with the learned potential PET-MAD and D3(BJ), 2 runs (123 to 130 atoms): 153 to 208 s each on 16 vCPUs (AMD EPYC, Intel Xeon).", "search for the step's paths with the learned potential PET-MAD and D3(BJ) (133 atoms): 4,108 s on 16 vCPUs (Intel Xeon).", "searches for saddles and their ends with a learned potential, and not DFT, 3 runs (133 atoms): 19 to 433 s each on one shared H100.", "turning groups about their bonds, with no energies: 4 s on 4 vCPUs (Intel Xeon).", "r²SCAN+rVV10 relaxation of a molecule in our DFT code, with the learned potential PET-MAD choosing the steps, 3 runs (3 to 10 atoms): 12 to 29 s each on 8 vCPUs (AMD EPYC).", "r²SCAN+rVV10 single point of a molecule in our DFT code, with a search for lower electronic states, 3 runs (3 to 10 atoms): 15 to 25 s each on 8 vCPUs (AMD EPYC, AMD EPYC 9755).", "r²SCAN+rVV10 search for saddles and their ends in our DFT code, with the learned potential PET-MAD choosing the steps (133 atoms): 18,771 s on 16 vCPUs (Intel Xeon).", "rev-vdW-DF2 single point in our DFT code, with a search for lower electronic states, 2 runs (123 to 130 atoms): 110 to 165 s each on 16 vCPUs (Intel Xeon).", "RPBE single point in our DFT code, with a search for lower electronic states, 2 runs (123 to 130 atoms): 90 to 167 s each on 16 vCPUs (Intel Xeon).", "HSE06-D3(BJ) single point in our DFT code, with a search for lower electronic states, 2 runs (123 to 130 atoms): 22 to 27 s each on one H100.", "ωB97M-V single point in our DFT code, with a search for lower electronic states, 2 runs (123 to 130 atoms): 45 to 47 s each on one H100.", "rev-vdW-DF2 single point of a molecule in our DFT code, with a search for lower electronic states, 2 runs (3 to 10 atoms): 11 to 46 s each on 8 vCPUs (AMD EPYC, Intel Xeon).", "RPBE single point of a molecule in our DFT code, with a search for lower electronic states, 2 runs (3 to 10 atoms): 6 to 27 s each on 8 vCPUs (AMD EPYC, Intel Xeon).", "HSE06-D3(BJ) single point of a molecule in our DFT code, with a search for lower electronic states, 2 runs (3 to 10 atoms): 12 to 56 s each on 8 vCPUs (AMD EPYC, Intel Xeon).", "ωB97M-V single point of a molecule in our DFT code, with a search for lower electronic states, 2 runs (3 to 10 atoms): 34 to 141 s each on 8 vCPUs (AMD EPYC, Intel Xeon).", "rev-vdW-DF2 single points on 4 structures in our DFT code, with a search for lower electronic states (133 atoms): 517 s on 16 vCPUs (Intel Xeon).", "RPBE single points on 4 structures in our DFT code, with a search for lower electronic states (133 atoms): 399 s on 16 vCPUs (Intel Xeon).", "HSE06-D3(BJ) single points on 4 structures in our DFT code, with a search for lower electronic states (133 atoms): 84 s on one H100.", "ωB97M-V single points on 4 structures in our DFT code, with a search for lower electronic states (133 atoms): 179 s on one H100.", "r²SCAN+rVV10 force constants by finite differences in our DFT code, 5 runs (123 to 133 atoms): 545 to 2,334 s each on 16 vCPUs (AMD EPYC, Intel Xeon).", "r²SCAN+rVV10 force constants by finite differences in our DFT code, 2 runs (3 to 10 atoms): 35 to 526 s each on 8 vCPUs (AMD EPYC, Intel Xeon)."]}